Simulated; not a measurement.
{"formula": "Sr2CuO2Cl2", "space_group": "I4/mmm", "property": "the electronic and static permittivities, Born charges and optical vibrations at Γ", "method": {"name": "the dielectric response, starting from the crystal as relaxed in HSE06+D3", "program": "our DFT code", "run_in": "HSE06+D3", "as_run": ["Our DFT code calculated the response to a field and the vibrations at Γ by perturbation theory in HSE06+D3, for the relaxed crystal, in its magnetic order and averaged over that order's domains. The force constants come from a coarser k-mesh than usual, on which soft polar vibrations come out too soft."], "by_quantity": ["birefringence: HSE06+D3, of the electrons alone, at long wavelengths; in size", "refractive index: HSE06+D3, of the electrons alone, at long wavelengths"], "in_general": "Perturbation theory gives the electronic permittivity and, except in most magnets, the Born charges. Where it can't take the ground state's functional, another stands in. Harmonic vibrations give the ions' part. Against measurements, r²SCAN's electronic permittivity was typically 5% off (HSE06's 2%), at worst 31% high or 66% low, and the top frequency 3%. Across 120 crystals, r²SCAN's static permittivity was typically 4% off below 20, and 21% above. Our DFT code gives the electrons' response and force constants. A repeat uses VASP. Our own scripts take slopes where runs give only forces or Berry phases, impose symmetry and sum rules, find the modes, and apply Gonze and Lee's formulas."}, "notes": ["Our DFT code calculated the response to a field and the vibrations at Γ by perturbation theory in HSE06+D3, for the relaxed crystal, in its magnetic order and averaged over that order's domains. The force constants come from a coarser k-mesh than usual, on which soft polar vibrations come out too soft."], "values": {"electronic_permittivity": 3.82, "static_permittivity": 9.3, "refractive_index": 1.956, "birefringence": 0.129, "lowest_optical_vibration_at_Γ_in_cm⁻¹": 101, "highest_vibration_at_Γ_without_the_longitudinal_shift_in_cm⁻¹": 544, "highest_vibration_at_Γ_with_the_longitudinal_shift_in_cm⁻¹": 597}, "structure": {"cell": {"a": 3.931, "c": 15.301}, "sites": [["Sr", "4e", 0, 0, 0.3917], ["Cu", "2a", 0, 0, 0], ["O", "4c", 0, 0.5, 0], ["Cl", "4e", 0, 0, 0.1843]], "relaxed_in": "HSE06+D3", "starting_structure": "a measured one from the Crystallography Open Database"}, "notes_on_the_results": {"notes": ["Electronic permittivity ε∞, with the ions held: 3.99 in the plane of a and b and 3.49 along c, with a mean of 3.82. Well below the gap and above the vibrations, the mean gives a refractive index of 1.956, and the birefringence is 0.129, with the lower index for a field along c.", "Born charges in e, as means over directions: Sr +2.48, Cu +2.03 (principal values +1.18, +2.45 and +2.45), O −2.21 (principal values −2.94, −1.98 and −1.70), Cl −1.29.", "Static permittivity, with the ions free and the cell held: 9.16 in the plane of a and b and 9.66 along c, with a mean of 9.33. Of the 5.51 that the ions add to the mean, 1.73 comes from the vibration at 178 cm⁻¹ (kinetic energy 48% Sr, 27% Cu and 18% Cl), 1.04 from that at 350 cm⁻¹ (85% O and 15% Cu) and 0.95 from that at 151 cm⁻¹ (46% Sr, 32% Cu and 21% Cl). The lowest vibration that adds 0.1 or more is at 142 cm⁻¹ (61% Cl and 30% Cu), and adds 0.28. The polar vibrations' mean frequency, weighted by what each adds and taken over inverse squares, is 190 cm⁻¹.", "Optical vibrations at Γ, without the longitudinal shift, in cm⁻¹: 101 (×2), 142* (×2), 151*, 159*, 178* (×2), 180, 190 (×2), 231, 253, 350* (×2), 381*, 544* (×2). Those marked * are infrared-active. The lowest one's kinetic energy is 84% Sr and 16% Cl, and the highest one's 90% O. With the field that a long polar wave brings, the highest frequency in any direction is 597 cm⁻¹."]}, "run_times": {"this_calculation": ["Our DFT code, HSE06+D3 DFPT Γ-point phonons with their ground state (14 atoms, 3×3×3 k-mesh, spin-polarised): 18 min on 32 vCPUs (Intel Xeon).", "Our DFT code, HSE06 single point (14 atoms, 36 k-points, spin-polarised): 60 s on 16 vCPUs (Intel Xeon).", "Our DFT code, HSE06 DFPT permittivity and Born charges with their ground state (14 atoms, 36 k-points, spin-polarised): 5.3 min on 32 vCPUs (AMD EPYC).", "Together these used 13 vCPU-hours."]}}